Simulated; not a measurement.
{"title": "HCl breaking the Si–O back bond of (*O)₃SiF, on α-quartz SiO₂(10-10) with 7.6 vicinal silanols per nm²", "sort": "cleavage of a back bond", "process": "chemical etching, by neutral molecules or atoms in a vacuum, with no ions, light or solvent", "equation": "(*O)₃SiF + HCl(g) → (*O)₂SiClF + *OH", "notation": "A star marks an atom that is bound to the rest of the solid, a dot a dangling bond, and (g) one molecule or atom in the gas.", "surface": "α-quartz SiO₂(10-10) with 7.6 vicinal silanols per nm². On the reacting Si atom, F took the place of OH.", "molecules": ["HCl, hydrogen chloride"], "series": [{"series": "A molecule breaks one of a surface atom's bonds (the proton's relay: none; the surface: α-quartz SiO₂(10-10) with 7.6 vicinal silanols per nm²; the site: 1; the bond: to *O (a back bond); the atom's end groups: F; the atom's bonds to the solid: 3)", "what_changes": "the etchant", "here": "HCl"}, {"series": "A molecule breaks one of a surface atom's bonds (the etchant: HCl; the proton's relay: none; the surface: α-quartz SiO₂(10-10) with 7.6 vicinal silanols per nm²; the site: 1; the bond: to *O (a back bond); the atom's bonds to the solid: 3)", "what_changes": "the atom's end groups", "here": "F"}, {"series": "A molecule breaks one of a surface atom's bonds (the etchant: HCl; the proton's relay: none; the atom's end groups: F; the atom's bonds to the solid: 3; the kind of bond: one to the solid)", "what_changes": "the surface and its site, and where an atom has unlike bonds the one that breaks", "here": "α-quartz SiO₂(10-10) with 7.6 vicinal silanols per nm²; site 1; (*O)₃SiF; bond to *O (a back bond)"}, {"series": "A molecule breaks one of a surface atom's bonds (the etchant: HCl; the proton's relay: none; the surface: α-quartz SiO₂(10-10) with 7.6 vicinal silanols per nm²; the site: 1; the atom's end groups at first: F; the kind of bond: one to the solid; the earlier steps' gas: HF)", "what_changes": "the number of earlier steps on that atom", "here": "0, (*O)₃SiF, bond to *O (a back bond)"}], "method": {"slab": "The slab was cut from the bulk crystal, with six planes of Si. Its lowest layers are held at the bulk's places, and their cut bonds are capped with OH. Its top was annealed with the learned potential PET-MAD-S 1.6, and r²SCAN+rVV10 then chose among several forms. For this record DFT relaxed all but the 50 held atoms of the slab's 119 (Si₃₀H₁₉O₆₉F), in a periodic cell of 11.12 by 11.80 Å at 85° (1.31 nm²) that is 25 Å high. The cell's sides and the held atoms' places were set beforehand, with our DFT code, another plane-wave PAW code.", "dft": "Plane-wave PAW DFT in VASP 6.6.1, with a cutoff of 500 eV, the Γ point alone, Gaussian smearing of 0.01 eV and a dipole correction. Each gas is one molecule in a box, at the same cutoff. The PAW datasets are VASP's Cl_h, F_GW_new, H_GW, O_GW_new and Si, whose projectors are applied in real space on slabs. Structures were converged on r²SCAN+rVV10's own forces, to 0.03 eV/Å unless a doubt says otherwise, by our optimiser, in which a learned potential only chooses the next point. A few later relaxations took BFGS steps instead. Each energy is then a single point from a fresh start, with its total moment held at a whole number. Where a closed shell on a slab had orbitals that polarise easily, or a narrow gap, a start with opposed moments was tried too, and a triplet if that won, if the gap was narrow or, in r²SCAN+rVV10, if one atom had filled and empty levels close together. A molecule with a small gap was tried at other total moments. Other methods began from r²SCAN+rVV10's moments, and on a slab kept an open shell's total. The lowest state is given, and that search can miss a lower one. The values in HSE06-D3(BJ), rev-vdW-DF2 and RPBE are such single points on r²SCAN+rVV10's structures, and not those methods' own minima or saddles. RPBE has no dispersion term, so can put a state that dispersion binds, as it does a large adsorbed molecule, far too high. Short launches in RPBE start each run, seed its spins, and print the charges of r²SCAN+rVV10's orbitals, which they then hold still. Their energies and forces, of which VASP can warn, aren't used. HSE06's exact exchange is on VASP's coarser grid (PRECFOCK = Fast), which by an estimate puts about 1% of such cases off by 0.02 to 0.05 eV, or over 10% of a small value.", "search": "Paths were searched with the potential PET-MAD (PET-MAD-S 1.6, learned from r²SCAN without spin), with D3(BJ) added. From 3 choices of reacting atoms it relaxed 167 poses with the bonds half made, tried to climb from 19 of them to saddles, and drove the bonds from 16 other starts, and found 17 paths, repeats included. 5 of the lowest paths were then tried in DFT. The record gives one that runs downhill from the gas if there is one, and otherwise the lowest, preferring those without side reactions. Each saddle has a negative curvature in DFT, and was followed down on both sides. A lower path, or another reaction altogether, may exist. Any barrier between the gas and the path's start wasn't searched for in DFT. Beside those counts, a second search from 33 new starts, with another learned potential, offered DFT two further paths. The lowest product was also sought by a second search, from new starts. DFT also relaxed another form of the surface before the step, which another step's search on this surface had reached.", "clusters": "A value “on a cluster” is the slab's in HSE06-D3(BJ), plus the named method's less HSE06-D3(BJ)'s on H6ClFO3Si2, which is cut from each structure around the reacting atoms, with H on its 5 cut bonds. A gas is its own cluster. Those runs are PySCF's, all-electron and scalar-relativistic (X2C), with density fitting and no counterpoise correction. The functionals are in x2c-TZVPPall with added diffuse functions, and the VV10 and rVV10 terms are evaluated on densities that were converged without them. CCSD(T) is on restricted Hartree–Fock orbitals in x2c-TZVPPall, with a frozen core, and without the empty natural orbitals that MP2 and HSE06 hardly fill. MP2 adds those orbitals and the step to x2c-QZVPPall with diffuse functions, without extrapolating. Whatever the cluster leaves out, such as most of a molecule's binding by dispersion, stays the hybrid's. As a test of the cut, the change from r²SCAN+rVV10 to HSE06-D3(BJ) in the barrier differs by 0.06 eV between cluster and slab, or 3% of that value. In six steps of deposition, ωB97M-V's values on a cluster lay a mean 0.07 eV (6%) from its values on the whole slab in our DFT code, mostly binding more, and 0.19 eV (25%) for one adsorption.", "zero_point_terms": "They are harmonic, from the vibrations of 8 atoms at and around the reacting bonds, with all the others held. DFT's are from central differences of 0.03 Å, which soften the turning of an X–H, so that a free H₂'s or HF's reads up to about 200i cm⁻¹. "}, "known_errors": ["Where 17 saddles from the same search were set against experiments, mostly for small molecules on silicon and metals, r²SCAN+rVV10's energy from the gas was off by 0.38 eV on average (70% of their mean size), and too low in 16. Against seven measured activation energies of eliminations from silanes, halodisilanes and germanes in the gas, r²SCAN+rVV10 with zero-point terms was off by 0.18 eV on average (8%), and missed our mark on the changes between like reactions (0.28 eV off, or about 100% of their mean size). On those molecules ωB97M-V (7%) and CCSD(T) (5%) met our marks. The highest step of one atom's removal didn't predict the measured activation energies of eight whole etches of Si and SiO₂, and missed our mark. Three of those, all by halogens or their atoms, had a stage for which no path to a stable product was found, and the other five were off by 0.8 eV on average (about 80%). These checks, and any counts of repeated searches, are from calculations in our DFT code, another code. The quickest 26 of 28 steps that were searched afresh in both codes had the same sort of outcome, though in one a search found only a part of the path. Their r²SCAN+rVV10 barriers and other energies differed by a mean 0.018 eV (under 2%), and by at most 0.05 eV but for two reaction energies (0.13 and 0.28 eV), whose searches probably found different products. The other 2 weren't compared.", "In a random 44 steps with a whole barrier, a harder search from another seed moved that by a mean 0.04 eV (3%), and lowered no highest saddle by over 0.05 eV, but in two it found only a barrier 0.3 or 0.5 eV (5 or 48%) higher. Of eight with a partial or stray path, it lowered one by 1.05 eV (75% of those barriers' mean). Of 11 with no barrier, it gave a saddle in one. ", "Energies are electronic ones, extrapolated to no smearing, with no zero-point, thermal or entropy terms and no spin–orbit coupling. They hold for this slab and coverage, and the slab's size wasn't varied for this case."], "reacting_bonds": {"mechanism_searched": "The reacting Si atom gains Cl, and the O atom from which it parts gains H.", "site_and_mechanism": "directly", "bonds_to_form": ["Si71–Cl120", "O56–H121"], "bonds_to_break": ["Cl120–H121", "Si71–O56"]}, "outcome": "One saddle was found on the path.", "values": [{"quantity": "barrier", "definition": "The energy of the saddle less that of the path's start.", "eV": {"r²SCAN+rVV10": 2.03, "CCSD(T) on a cluster": 2.32, "HSE06-D3(BJ)": 2.13, "rev-vdW-DF2": 2.03, "RPBE": 2.58, "ωB97M-V on a cluster": 2.17}, "agreement": "The slab's 3 methods with dispersion span 0.10 eV, or 5% of r²SCAN+rVV10's value.", "zero_point_term_to_add_eV": {"r²SCAN+rVV10": 0.04}}, {"quantity": "saddle's energy from the gas", "definition": "The energy of the saddle less that of the reactants apart. It's negative where the saddle lies below the gas's level.", "eV": {"r²SCAN+rVV10": 1.5, "CCSD(T) on a cluster": 1.83, "HSE06-D3(BJ)": 1.62, "rev-vdW-DF2": 1.54, "RPBE": 2.48, "ωB97M-V on a cluster": 1.67}, "agreement": "The slab's 3 methods with dispersion agree on the sign, and span 0.12 eV, or 8% of r²SCAN+rVV10's value. RPBE, without dispersion, has the same sign as r²SCAN+rVV10.", "zero_point_term_to_add_eV": {"r²SCAN+rVV10": 0.1}}, {"quantity": "reverse barrier", "definition": "The energy of the saddle less that of the path's end.", "eV": {"r²SCAN+rVV10": 1.32, "CCSD(T) on a cluster": 1.5, "HSE06-D3(BJ)": 1.41, "rev-vdW-DF2": 1.33, "RPBE": 1.9, "ωB97M-V on a cluster": 1.42}, "agreement": "The slab's 3 methods with dispersion span 0.09 eV, or 7% of r²SCAN+rVV10's value.", "zero_point_term_to_add_eV": {"r²SCAN+rVV10": -0.03}}, {"quantity": "adsorption energy", "definition": "The energy of the path's start less that of the reactants apart. It's negative where the gas binds, before it reacts. Only places near the reacting sites were searched.", "eV": {"r²SCAN+rVV10": -0.53, "CCSD(T) on a cluster": -0.49, "HSE06-D3(BJ)": -0.51, "rev-vdW-DF2": -0.49, "RPBE": -0.1, "ωB97M-V on a cluster": -0.5}, "agreement": "The slab's 3 methods with dispersion agree on the sign, and span 0.04 eV, or 8% of r²SCAN+rVV10's value. RPBE, without dispersion, has the same sign as r²SCAN+rVV10.", "zero_point_term_to_add_eV": {"r²SCAN+rVV10": 0.06}}, {"quantity": "reaction energy"}, {"quantity": "reaction energy to the lowest product found"}, {"quantity": "reaction energy, from a lower form of the surface"}], "rate_constants": {"about": "log₁₀ of rates in s⁻¹ over one saddle at one site, by harmonic transition-state theory. Each takes its method's energies, and r²SCAN+rVV10's quantum vibrations of the atoms that the zero-point terms cover, with those under 50 cm⁻¹ raised to that. The spread is that of the methods with dispersion. It isn't the whole error, since tunnelling, other paths, anharmonic motion and the other atoms' entropy are left out. None is given where a barrier is too low for the theory, or from a molecule that the method binds by under 3kT. They haven't been checked against measurements, and aren't rates of growth or etching.", "tables": [{"of": "From the gas over the saddle. It's for a free site and an ideal gas at 1 Torr, and holds while adsorbed molecules mostly desorb again. None is given where they would mostly fill the site.", "rates": [{"celsius": 25, "log10_per_second": {"r²SCAN+rVV10": -24.8, "CCSD(T) on a cluster": -30.4, "HSE06-D3(BJ)": -26.9, "rev-vdW-DF2": -25.4, "RPBE": -41.3, "ωB97M-V on a cluster": -27.7}, "spread_in_decades": 5.6}, {"celsius": 250, "log10_per_second": {"r²SCAN+rVV10": -13.3, "CCSD(T) on a cluster": -16.6, "HSE06-D3(BJ)": -14.5, "rev-vdW-DF2": -13.7, "RPBE": -22.8, "ωB97M-V on a cluster": -15.0}, "spread_in_decades": 3.3}, {"celsius": 600, "log10_per_second": {"r²SCAN+rVV10": -7.2, "CCSD(T) on a cluster": -9.1, "HSE06-D3(BJ)": -7.9, "rev-vdW-DF2": -7.4, "RPBE": -12.8, "ωB97M-V on a cluster": -8.2}, "spread_in_decades": 1.9}]}, {"of": "From the path's start over the saddle. The molecule can desorb instead, so this doesn't rank gases by how readily they react.", "rates": [{"celsius": 25, "log10_per_second": {"r²SCAN+rVV10": -23.1, "CCSD(T) on a cluster": -28.1, "HSE06-D3(BJ)": -24.8, "rev-vdW-DF2": -23.1, "RPBE": null, "ωB97M-V on a cluster": -25.5}, "spread_in_decades": 5.0}, {"celsius": 250, "log10_per_second": {"r²SCAN+rVV10": -8.2, "CCSD(T) on a cluster": -11.0, "HSE06-D3(BJ)": -9.1, "rev-vdW-DF2": -8.1, "RPBE": null, "ωB97M-V on a cluster": -9.5}, "spread_in_decades": 2.9}, {"celsius": 600, "log10_per_second": {"r²SCAN+rVV10": -0.2, "CCSD(T) on a cluster": -1.9, "HSE06-D3(BJ)": -0.8, "rev-vdW-DF2": -0.2, "RPBE": null, "ωB97M-V on a cluster": -1.0}, "spread_in_decades": 1.7}]}, {"of": "Backwards from the path's end over the saddle.", "rates": [{"celsius": 25, "log10_per_second": {"r²SCAN+rVV10": -9.7, "CCSD(T) on a cluster": -12.9, "HSE06-D3(BJ)": -11.3, "rev-vdW-DF2": -9.9, "RPBE": -19.6, "ωB97M-V on a cluster": -11.4}, "spread_in_decades": 3.2}, {"celsius": 250, "log10_per_second": {"r²SCAN+rVV10": -0.4, "CCSD(T) on a cluster": -2.2, "HSE06-D3(BJ)": -1.3, "rev-vdW-DF2": -0.5, "RPBE": -6.1, "ωB97M-V on a cluster": -1.4}, "spread_in_decades": 1.8}, {"celsius": 600, "log10_per_second": {"r²SCAN+rVV10": 4.5, "CCSD(T) on a cluster": 3.4, "HSE06-D3(BJ)": 4.0, "rev-vdW-DF2": 4.4, "RPBE": 1.1, "ωB97M-V on a cluster": 3.9}, "spread_in_decades": 1.1}]}]}, "states": {"about": "All of these are r²SCAN+rVV10's, unless a key names another method. An atom's number is its place in the cell, and a bonded neighbour is any atom within about 1.3 times the sum of the covalent radii, which at a saddle can be a mere contact. Energies count from the surface before the step, with any arriving gas far away. An imaginary wavenumber is from DFT's curvature along a direction that the optimiser's model gave, so its size is roughly a lower limit. Stiff vibrations are the harmonic ones above 1300 cm⁻¹, of the atoms around the reacting bonds alone. A slab's gap and edges are those of the whole thin slab at its k-points, surface states and underside included, so they aren't the material's own. Where a molecule has no bound empty level, its LUMO is a state of its box. The dipole is the whole cell's, and is positive where its positive end is on top. Bader's charges are from VASP's smooth valence density, in basins that critic2 found, and in tests lay up to 0.23 e from those of our DFT code (about 6% of Si's, and 10% of H's). ", "in_order": [{"state": "the surface before the step", "is": "a minimum", "lengths_Å": {"Si71–O56": 1.61}, "bonded_neighbours_Å": {"O56": "Si71 1.61, Si46 1.62", "Si71": "F119 1.58, O77 1.61, O56 1.61, O65 1.61"}, "bader_charges_e": {"O56": -1.62, "Si71": 3.26}, "gap_eV": {"r²SCAN+rVV10": 6.3, "HSE06-D3(BJ)": 7.42}, "band_edges_from_the_vacuum_eV": {"r²SCAN+rVV10": {"highest_filled": -8.35, "lowest_empty": -2.05}, "HSE06-D3(BJ)": {"highest_filled": -9.28, "lowest_empty": -1.86}}, "dipole_e_Å": -0.24, "angles_deg": {"Si71–O56–Si46": 140}}, {"state": "the arriving gas", "is": "a molecule of HCl", "lengths_Å": {"Cl120–H121": 1.28}, "stiff_vibrations_per_cm": [2979], "bonded_neighbours_Å": {"Cl120": "H121 1.28", "H121": "Cl120 1.28"}, "bader_charges_e": {"Cl120": -0.3, "H121": 0.3}, "homo_lumo_gap_eV": {"r²SCAN+rVV10": 7.79, "HSE06-D3(BJ)": 8.3}}, {"state": "the path's start", "is": "a minimum", "energy_eV": -0.53, "lengths_Å": {"Si71–Cl120": 4.43, "O56–H121": 3.93, "Cl120–H121": 1.31, "Si71–O56": 1.61}, "stiff_vibrations_per_cm": [2565], "bonded_neighbours_Å": {"O56": "Si71 1.61, Si46 1.62", "Si71": "F119 1.57, O77 1.60, O56 1.61, O65 1.62", "Cl120": "H121 1.31", "H121": "Cl120 1.31"}, "bader_charges_e": {"O56": -1.62, "Si71": 3.27, "Cl120": -0.4, "H121": 0.41, "sum over the atoms from the gas": 0.01}, "gap_eV": {"r²SCAN+rVV10": 6.28, "HSE06-D3(BJ)": 7.2}, "dipole_e_Å": -0.31}, {"state": "the saddle", "is": "a saddle", "energy_eV": 1.5, "lengths_Å": {"Si71–Cl120": 2.64, "O56–H121": 1.02, "Cl120–H121": 1.96, "Si71–O56": 1.81}, "angles_deg": {"H121–Cl120–Si71": 55, "O56–Si71–Cl120": 74, "Cl120–H121–O56": 132, "Si71–O56–H121": 98}, "stiff_vibrations_per_cm": [2804], "bonded_neighbours_Å": {"O56": "H121 1.02, Si46 1.74, Si71 1.81", "Si71": "F119 1.59, O77 1.59, O65 1.63, O56 1.81, Cl120 2.64", "Cl120": "Si71 2.64", "H121": "O56 1.02"}, "bader_charges_e": {"O56": -1.54, "Si71": 3.22, "Cl120": -0.69, "H121": 0.66, "sum over the atoms from the gas": -0.03}, "gap_eV": {"r²SCAN+rVV10": 5.75, "HSE06-D3(BJ)": 6.6}, "dipole_e_Å": -0.57}, {"state": "the path's end", "is": "a minimum", "energy_eV": 0.18, "lengths_Å": {"Si71–Cl120": 2.01, "O56–H121": 0.97, "Cl120–H121": 3.59, "Si71–O56": 3.14}, "stiff_vibrations_per_cm": [3745], "bonded_neighbours_Å": {"O56": "H121 0.97, Si46 1.62", "Si71": "F119 1.59, O77 1.61, O65 1.61, Cl120 2.01", "Cl120": "Si71 2.01", "H121": "O56 0.97"}, "bader_charges_e": {"O56": -1.48, "Si71": 3.19, "Cl120": -0.73, "H121": 0.68, "sum over the atoms from the gas": -0.05}, "gap_eV": {"r²SCAN+rVV10": 6.18, "HSE06-D3(BJ)": 7.26}, "dipole_e_Å": -0.35}]}, "structures": {"about": "Positions in Å of the reacting groups and the atoms that hold them, with the vacuum along +z. The minima and saddles are r²SCAN+rVV10's. The slab is periodic in its plane, so two bonded atoms may be printed a cell apart.", "the path's start": "Si46 5.83 11.05 11.41; O56 4.62 10.95 12.49; O65 2.61 9.31 13.21; Si71 4.04 9.95 13.61; O77 5.08 8.77 13.90; F119 3.87 10.74 14.96; Cl120 5.57 12.76 16.67; H121 4.50 12.87 15.92", "the saddle": "Si46 5.93 11.05 11.41; O56 4.78 11.07 12.71; O65 2.79 9.42 12.89; Si71 4.03 9.88 13.85; O77 5.14 8.74 13.93; F119 3.20 10.02 15.20; Cl120 5.37 11.58 15.36; H121 5.12 11.73 13.41", "the path's end": "Si46 5.81 11.04 11.39; O56 4.63 11.03 12.49; O65 2.45 9.16 13.76; Si71 3.65 9.18 14.83; O77 4.98 8.62 14.13; F119 3.25 8.18 16.00; Cl120 4.06 10.93 15.72; H121 3.74 11.20 12.15"}, "run_times": ["search for the lowest product with the learned potential PET-MAD and D3(BJ) (121 atoms): 583 s on 16 vCPUs (Intel Xeon).", "search for the step's paths with the learned potential PET-MAD and D3(BJ) (121 atoms): 2,705 s on 16 vCPUs (AMD EPYC).", "starts for a second search with the learned potential PET-MAD and D3(BJ) (121 atoms): 345 s on 8 vCPUs (AMD EPYC).", "searches for saddles and their ends with a learned potential, and not DFT (121 atoms): 86 s on one shared H100.", "single points on a second search's paths with the learned potential PET-MAD and D3(BJ) (121 atoms): 95 s on 4 vCPUs (AMD EPYC).", "first guesses at the step's saddles with the learned potential PET-MAD and D3(BJ) (121 atoms): 685 s on 16 vCPUs (AMD EPYC).", "relaxations with a learned potential, and not DFT (121 atoms): 67 s on one shared H100.", "checks of the proposed structures with the learned potential PET-MAD and D3(BJ) (121 atoms): 18 s on 8 vCPUs (Intel Xeon).", "single points of a molecule or a capped cluster in HSE06-D3(BJ), ωB97M-V, r²SCAN+rVV10, in a triple-zeta basis, in PySCF, 5 runs (2 to 13 atoms): 6 to 92 s each on 8 vCPUs (AMD EPYC).", "CCSD(T) of a molecule or a capped cluster in a triple-zeta basis, with MP2 in a quadruple-zeta one, in PySCF, 2 runs (2 to 11 atoms): 8 to 112 s each on 8 vCPUs (AMD EPYC).", "CCSD(T) of a molecule or a capped cluster in a triple-zeta basis, with MP2 in a quadruple-zeta one, in PySCF, 3 runs (13 atoms): 209 to 311 s each on 16 vCPUs (AMD EPYC)."]}